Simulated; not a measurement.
{"formula": "KF", "space_group": "Fm-3m", "property": "the gap and the moments in a hybrid functional", "method": {"name": "a hybrid functional, starting from the crystal as relaxed in r²SCAN", "program": "dft", "settings": {"hybrid": "r2SCANh"}, "run_in": "r²SCANh", "as_run": ["The DFT code calculated the crystal as relaxed in r²SCAN, with no atom moved, in r²SCANh, which has 10% exact exchange at every range, with the rest of exchange and correlation from r²SCAN."], "in_general": "Bands and any moments are made self-consistent in the hybrid from the ground state's magnetic order, with atoms held and without spin–orbit coupling. The less a crystal screens, the more exact exchange it needs. In our tests against 125 nonmagnetic solids' measured gaps, HSE06 was mostly nearer where PBE0 gave under 5 eV, which averaged 0.5 too wide. PBE0 was nearer above. Beyond 6.5 eV both fell short. The DFT code gives the levels and the moments, and our own scripts find the band edges among them."}, "notes": ["The DFT code calculated the crystal as relaxed in r²SCAN, with no atom moved, in r²SCANh, which has 10% exact exchange at every range, with the rest of exchange and correlation from r²SCAN."], "values": {"band_gap_by_r²SCANh_in_eV": 7.9}, "structure": {"cell": {"a": 5.318}, "sites": [["K", "4a", 0, 0, 0], ["F", "4b", 0.5, 0.5, 0.5]], "relaxed_in": "r²SCAN", "starting_structure": "a measured one from the Crystallography Open Database"}, "notes_on_the_results": {"notes": ["Band gap (r²SCANh): 7.90 eV, direct, at Γ. r²SCAN's own gap is 6.91 eV, and direct."]}, "run_times": {"this_calculation": ["r²SCANh single point with band energies (2 atoms, 5×5×5 k-mesh, bands at 4 k-points): 3 s on 16 vCPUs (AMD EPYC)."]}}